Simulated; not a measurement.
{"formula": "ScRuSn2", "space_group": "I4/mmm", "property": "Bader charges", "method": {"name": "r²SCAN, with Bader's analysis of the density", "program": "our DFT code", "known_error": "In our tests on over 100 crystals, our DFT code's and VASP's mean charges of an element differed by 0.01 e in the median, and by about 0.3 e at most, in perchlorates, where our DFT code's match a calculation with all the electrons."}, "notes": ["Sites are numbered by element in the order of the structure's list, and are given only where an element's atoms differ by 0.05 e or more.", "A Bader charge is not an oxidation state: in a salt it's usually smaller, and in an alloy it also counts how the atoms share the space.", "Our own script averages the atoms' charges, and gives any maximum of the density on a bond between two like atoms of a non-metal or metalloid to those atoms.", "Electrons between the atoms, as in an electride, count as an atom's unless the density has a maximum there.", "The values leave out spin–orbit coupling."], "structure": {"cell": {"a": 4.419, "c": 16.786}, "sites": [["Sc", "4e", 0, 0, 0.144], ["Ru", "4d", 0, 0.5, 0.25], ["Sn", "4c", 0, 0.5, 0], ["Sn", "4e", 0, 0, 0.3409]], "relaxed_in": "r²SCAN", "starting_structure": "a calculated one from the Alexandria database"}, "values": {"mean_charges_e": {"Sc": 1.53, "Ru": -1.05, "Sn": -0.24}, "charges_of_unlike_sites_e": {"Sn1": -0.43, "Sn2": -0.05}, "mean_basin_volumes_Å3": {"Sc": 11.5, "Ru": 20.2, "Sn": 25.1}}, "ground_state": {"method": "r²SCAN", "program": "our DFT code", "energy_above_hull_meV_per_atom": 79, "magnetic_order": "none"}, "run_times": {"this_property": ["Our DFT code, r²SCAN single point with Bader charges (8 atoms, 512 k-points): 34 s on 4 vCPUs (Intel Xeon)."]}}